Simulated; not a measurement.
{"formula": "CeYSeS", "space_group": "R3m", "property": "Bader charges", "method": {"name": "r²SCAN, with Bader's analysis of the density", "program": "our DFT code", "known_error": "In our tests on over 100 crystals, our DFT code's and VASP's mean charges of an element differed by 0.01 e in the median, and by about 0.3 e at most, in perchlorates, where our DFT code's match a calculation with all the electrons."}, "notes": ["A Bader charge is not an oxidation state: in a salt it's usually smaller, and in an alloy it also counts how the atoms share the space.", "Our own script averages the atoms' charges, and gives any maximum of the density on a bond between two like atoms of a non-metal or metalloid to those atoms.", "Electrons between the atoms, as in an electride, count as an atom's unless the density has a maximum there.", "The remaining notes are on the crystal's structure and ground state.", "r²SCAN leaves the 4f electron of trivalent Ce at the Fermi level, which can make an insulator a metal. A partly filled 4f shell has several states in r²SCAN, and a calculation can end in one that is up to 0.1 eV per atom above the lowest.", "r²SCAN can give a metal moments that are too large, or that the real one lacks, and can choose the wrong order."], "caution": "The crystal's structure or ground state is in some doubt; see the notes after the results.", "structure": {"cell": {"a": 4.048, "c": 20.413}, "sites": [["Ce", "3a", 0, 0, 0], ["Y", "3a", 0, 0, 0.4856], ["Se", "3a", 0, 0, 0.238], ["S", "3a", 0, 0, 0.7488]], "relaxed_in": "r²SCAN", "starting_structure": "a calculated one from the Alexandria database"}, "values": {"mean_charges_e": {"Ce": 1.45, "Y": 1.76, "Se": -1.5, "S": -1.71}, "mean_basin_volumes_Å3": {"Ce": 22.2, "Y": 15.7, "Se": 31.6, "S": 27.1}}, "ground_state": {"method": "r²SCAN", "program": "our DFT code", "energy_above_hull_meV_per_atom": 0, "magnetic_order": "ferromagnetic", "kind_of_order_is_decided_in_this_method": false}, "notes_on_the_results": {"notes": ["The remaining notes are on the crystal's structure and ground state.", "The magnetic order is undecided, since the lowest states are too close to rank with confidence.", "A distortion to a lower symmetry strains the crystal by up to 0.4%, which is averaged out in the structure that is given."]}, "run_times": {"this_property": ["Our DFT code, r²SCAN single point with Bader charges (4 atoms, 2,312 k-points, spin-polarised): 2.7 min on 16 vCPUs (AMD EPYC)."]}}